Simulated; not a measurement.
{"property": "hyperfine couplings of a paramagnetic defect, as ESR and ENDOR would see them", "host": "wurtzite AlN", "formula": "AlN", "defect": "Be on a site of Al next to Li on a site of Al", "symbol": "Be_Al–Li_Al", "charge": 0, "spin_S": "3/2", "method": "Every coupling is calculated by DFT, and not measured, in the plane-wave PAW program VASP 6.6.1 (a patched build), with the tensors as in Szász, Hornos, Marsman and Gali (Phys. Rev. B 88, 075202). Each is under its method's name: the screened hybrid HSE06; DD-PBE0, an unscreened hybrid with a share of 1/ε∞ = 0.236 of exact exchange (with ε∞ from r²SCAN in our DFT code); the meta-GGA r²SCAN; or the GGA PBEsol. With less exact exchange a trapped carrier tends to spread further. The cell has 160 sites, on r²SCAN's lattice from our DFT code, with the Γ point alone, a cutoff of 435 eV and the PAW files Al_GW, Be_sv, Li_sv_GW and N. The starting structure and the spin came from an earlier search over sites, shapes and spins, in r²SCAN and HSE06 in our DFT code. HSE06 relaxed it at that spin, aiming at forces under 0.05 eV/Å. Each method was then made self-consistent at that one structure and spin, from HSE06's orbitals. To show the one k-point's error, which is probably smaller in the hybrids, PBEsol was also run on a 2×2×2 Monkhorst–Pack mesh. The contact term includes VASP's perturbative term for the core's polarisation at N, which VASP finds with a GGA's potential in every method. It leaves out the frozen core's polarisation at Al. No zero-field splitting is given, since this method can't give one for spins on heavier atoms or on separate anions. The calculation is scalar-relativistic, with no spin–orbit coupling, and so has no g shift and no orbital term. It has no vibrations either. Nuclear spins, moments and abundances are from EasySpin's table, after Stone (IAEA INDC(NDS)-0658 and 0650).", "lab_check": "For nuclei other than transition-metal guests' own, the method passed its check against 73 measured couplings of 45 centres: HSE06's median error in a coupling's size was 7%, with 65 within 30%. DD-PBE0's was 7%, r²SCAN's 10% and PBEsol's 19%. HSE06's median error in 16 measured quadrupole couplings' sizes was 8%, and 58 of 71 centres had the point group of their source's model. Signs weren't checked, and many of the measured values were read from abstracts or from others' tables. Another 8 measured centres have no finished calculation.", "known_error": "In tests in HSE06 on a few centres, the largest coupling of the atom with the most spin changed by up to 7% in a cell twice as large (5 centres, in SiC, AlN, Si₃N₄ and HfO₂), by up to 3% with a higher cutoff and finer grids (9 centres), and by under 1% when relaxed further (10). In the first two of those tests, weaker couplings changed by up to 11% and 6%. All of those were at the Γ point. For five more centres in smaller cells of InGaZnO₄, In₂O₃ and ZnO, three of them at a mean-value point, the higher cutoff and finer grids changed none by over 4%. In narrower gaps the spin reaches further, and the errors are larger: for Se⁺ in Si, in PBEsol, 512 sites on a mesh changed the nearest Si's coupling by about 20%, and a weaker one by over a factor of two. Each PAW file was tested on a few small radicals or free ions, against all-electron X2C in PySCF in the same functional, with the coupling's operator by our own code. Each isotope below has VASP's error in a for the worst test with s-like spin, and for the worst with pure p or d spin, whose a comes from polarisation alone, where there was such a test. Those errors are percentages of the all-electron HSE06 value, and a positive one lies on the side away from zero. With p or d spin, much of r²SCAN's and PBEsol's difference from HSE06 in a is this error in the core's treatment, so b and the atoms' spins compare the functionals more fairly. The field gradients weren't tested in that way. Quadrupole couplings of B, Zn, Ga, Ge and In may be somewhat off. Searching 61 defects again, with three times the random moves, found a lower state at 7 of their 183 stable charges (4%).", "definitions": "Couplings are for H = S·A·I, with the state's whole spin S, and include the sign of the isotope's magnetic moment. The isotropic part a is the contact term. The axial part b is half of the dipolar principal value of largest size, so an axial tensor has a + 2b along its axis and a − b across it. At g = 2, 28.0 MHz splits a line by 1 mT. Vzz is the electric field gradient's principal value of largest size, and η is |Vxx − Vyy|/|Vzz|. In the methods other than HSE06, b and Vzz are from the principal values whose axes lie nearest to HSE06's. An atom's spin is the net spin, in electrons, of all the space that is nearer to it than to any other atom, so a vacancy's is shared among its neighbours. The parts by angular momentum are those within its PAW sphere, which misses much of a diffuse orbital and can take in some of a neighbour's. Places are in Å from the defect's middle. They and the axes are in the Cartesian frame of the primitive cell below. A small v is a vacancy.", "notes": ["Another state, with Sz = 1/2, was relaxed too, and in HSE06 lies 0.01 eV above this one, which is too close to tell which is the ground state. That one has opposed spins, and so is a mixture of spin states, whose own energies usually lie further apart.", "The quadrupole coupling of Al may be somewhat too small, through its PAW file.", "The quadrupole coupling of Be may be somewhat too large, through its PAW file.", "The quadrupole coupling of Li may be somewhat too large. ", "In r²SCAN the a of Be is a little rough. "], "structure_in_HSE06": {"in_words": "One Li lies on a 4-fold site of Al, with 4 N at 1.97 to 2.23 Å. One Be lies on a 4-fold site of Al, with 4 N at 1.80 to 1.82 Å. Those two atoms are 3.08 Å apart.", "atoms_as_element_x_y_z_spin": ["Li -0.80 1.31 -0.10 0.14", "Be 0.80 -1.31 0.10 0.00", "N 0.75 -1.29 1.90 0.00", "N 2.24 -0.42 -0.52 0.00", "N -0.73 -0.67 -0.59 0.76", "N 0.72 -3.01 -0.53 0.10", "N -2.42 2.34 -0.54 0.17", "N 0.92 2.42 -0.62 0.73", "N -0.82 1.41 2.13 0.71"]}, "spin_on_all_atoms_by_element": {"HSE06": {"Al": 0.01, "Be": 0.0, "Li": 0.14, "N": 2.86}, "DD-PBE0": {"Al": 0.01, "Be": 0.0, "Li": 0.14, "N": 2.86}, "r²SCAN": {"Al": 0.0, "Be": 0.0, "Li": 0.12, "N": 2.88}, "PBEsol": {"Al": 0.06, "Be": 0.0, "Li": 0.11, "N": 2.83}, "PBEsol on the mesh": {"Al": 0.06, "Be": 0.0, "Li": 0.11, "N": 2.82}}, "isotopes": {"⁷Li": {"I": "3/2", "γ/2π_MHz/T": 16.548, "Q_barn": -0.04, "natural_abundance_percent": 92.41, "tests_on_radicals": {"with s-like spin": {"all_electron_a_in_HSE06_MHz": 385, "VASP's_error_percent": {"HSE06": -5, "r²SCAN": -7, "PBEsol": -4}}}}, "⁹Be": {"I": "3/2", "γ/2π_MHz/T": -5.983, "Q_barn": 0.0529, "natural_abundance_percent": 100.0, "tests_on_radicals": {"with s-like spin": {"all_electron_a_in_HSE06_MHz": -180, "VASP's_error_percent": {"HSE06": 0, "r²SCAN": -8, "PBEsol": 1}}, "VASP's_error_in_b_in_HSE06_percent": -4}}, "¹⁴N": {"I": "1", "γ/2π_MHz/T": 3.078, "Q_barn": 0.02044, "natural_abundance_percent": 99.632, "tests_on_radicals": {"with s-like spin": {"all_electron_a_in_HSE06_MHz": 127, "VASP's_error_percent": {"HSE06": 2, "r²SCAN": 13, "PBEsol": 5}}, "with pure p spin": {"all_electron_a_in_HSE06_MHz": 26.2, "VASP's_error_percent": {"HSE06": 6, "r²SCAN": 67, "PBEsol": 22}}, "VASP's_error_in_b_in_HSE06_percent": 3}}, "²⁷Al": {"I": "5/2", "γ/2π_MHz/T": 11.103, "Q_barn": 0.1466, "natural_abundance_percent": 100.0, "tests_on_radicals": {"with s-like spin": {"all_electron_a_in_HSE06_MHz": 640, "VASP's_error_percent": {"HSE06": -1, "r²SCAN": -5, "PBEsol": 0}}, "with pure p spin": {"all_electron_a_in_HSE06_MHz": -118, "VASP's_error_percent": {"HSE06": 4, "r²SCAN": 11, "PBEsol": -4}}, "VASP's_error_in_b_in_HSE06_percent": 0}}}, "about_the_shells": "No symmetry was imposed on the runs. The approximate point group has those of the crystal's operations that keep the nearby atoms within 0.07 Å (0.2 Å in a flexible network, if its bonds match), and the main spins and their couplings within 15%, in HSE06 or on a mesh if one was run. Spins and tensors are averaged over it, since the supercell and its k-point often have less symmetry than the defect. Where they split like nuclei by more than that, the group found is too low. A shell is the nuclei of one element that lie about as far from the defect's middle and whose principal values match within about 5% of the largest, by symmetry or by chance. Its values are their mean, and its place, neighbours and axis are those of one of them. Only the defect's own atoms, those with the most spin and the most strongly coupled are given, and none that lies nearly as close to the defect's image in the next cell. The values are for one frozen structure, whose spin can be gathered on fewer atoms than ESR finds. A real centre that hops or tunnels between like distortions shows their average, and one on another of the host's sites may differ.", "approximate_point_group": "C1", "shells": [{"nucleus": "⁷Li", "count": 1, "role": "the defect's own", "place_Å": "-0.80 1.31 -0.10", "from_the_nearest_atom_with_the_most_spin_Å": 2.04, "neighbours": "4 N at 1.97 to 2.23 Å", "spin_on_each_atom": {"HSE06": 0.136, "DD-PBE0": 0.136, "r²SCAN": 0.124, "PBEsol": 0.109, "PBEsol on the mesh": 0.112}, "spin_in_its_sphere_in_HSE06": {"s": 0.002, "p": 0.018}, "isotropic_a_MHz": {"HSE06": 6.22, "DD-PBE0": 6.09, "PBEsol": 0.14, "PBEsol on the mesh": 0.98}, "axial_b_MHz": {"HSE06": 1.04, "DD-PBE0": 1.03, "r²SCAN": 0.99, "PBEsol": 0.82, "PBEsol on the mesh": 0.83}, "principal_values_in_HSE06_MHz": [8.29, 5.86, 4.51], "axis_of_b_in_HSE06": "0.36 0.92 0.14", "quadrupole_coupling_eQVzz/h_MHz": {"HSE06": 0.24, "DD-PBE0": 0.24, "r²SCAN": 0.21, "PBEsol": 0.15, "PBEsol on the mesh": 0.16}, "η_in_HSE06": 0.21}, {"nucleus": "⁹Be", "count": 1, "role": "the defect's own", "place_Å": "0.80 -1.31 0.10", "from_the_nearest_atom_with_the_most_spin_Å": 1.8, "neighbours": "4 N at 1.80 to 1.82 Å", "spin_on_each_atom": {"HSE06": -0.003, "DD-PBE0": -0.003, "r²SCAN": -0.004, "PBEsol": 0.004, "PBEsol on the mesh": 0.004}, "spin_in_its_sphere_in_HSE06": {"s": -0.003, "p": -0.003}, "isotropic_a_MHz": {"HSE06": 1.45, "DD-PBE0": 1.44, "r²SCAN": 1.68, "PBEsol": 1.25, "PBEsol on the mesh": 1.2}, "axial_b_MHz": {"HSE06": -0.37, "DD-PBE0": -0.37, "r²SCAN": -0.34, "PBEsol": -0.32, "PBEsol on the mesh": -0.32}, "principal_values_in_HSE06_MHz": [2.01, 1.63, 0.71], "axis_of_b_in_HSE06": "0.84 -0.43 0.34", "quadrupole_coupling_eQVzz/h_MHz": {"HSE06": 0.32, "DD-PBE0": 0.32, "r²SCAN": 0.3, "PBEsol": 0.31, "PBEsol on the mesh": 0.3}, "η_in_HSE06": 0.15}, {"nucleus": "¹⁴N", "count": 1, "role": "the one with the most spin in HSE06", "place_Å": "-0.73 -0.67 -0.59", "neighbours": "1 Be at 1.80 Å, 2 Al at 1.90 to 1.91 Å and 1 Li at 2.04 Å", "spin_on_each_atom": {"HSE06": 0.757, "DD-PBE0": 0.754, "r²SCAN": 0.733, "PBEsol": 0.658, "PBEsol on the mesh": 0.658}, "spin_in_its_sphere_in_HSE06": {"s": 0.017, "p": 0.505}, "isotropic_a_MHz": {"HSE06": 6.92, "DD-PBE0": 6.73, "r²SCAN": 14.4, "PBEsol": 5.44, "PBEsol on the mesh": 5.41}, "core's_part_of_a_in_HSE06_MHz": -11.8, "axial_b_MHz": {"HSE06": 11.7, "DD-PBE0": 11.7, "r²SCAN": 11.4, "PBEsol": 9.21, "PBEsol on the mesh": 9.29}, "principal_values_in_HSE06_MHz": [30.4, -4.88, -4.7], "axis_of_b_in_HSE06": "-0.11 0.96 0.27", "quadrupole_coupling_eQVzz/h_MHz": {"HSE06": 5.62, "DD-PBE0": 5.61, "r²SCAN": 5.32, "PBEsol": 4.26, "PBEsol on the mesh": 4.28}, "η_in_HSE06": 0.04}, {"nucleus": "¹⁴N", "count": 2, "place_Å": "0.92 2.42 -0.62", "from_the_nearest_atom_with_the_most_spin_Å": 3.51, "neighbours": "3 Al at 1.89 to 1.92 Å and 1 Li at 2.12 Å", "spin_on_each_atom": {"HSE06": 0.721, "DD-PBE0": 0.718, "r²SCAN": 0.664, "PBEsol": 0.545, "PBEsol on the mesh": 0.554}, "spin_in_its_sphere_in_HSE06": {"s": 0.016, "p": 0.477}, "isotropic_a_MHz": {"HSE06": 6.54, "DD-PBE0": 6.35, "r²SCAN": 12.9, "PBEsol": 4.16, "PBEsol on the mesh": 4.24}, "core's_part_of_a_in_HSE06_MHz": -11.2, "axial_b_MHz": {"HSE06": 11.2, "DD-PBE0": 11.1, "r²SCAN": 10.4, "PBEsol": 7.91, "PBEsol on the mesh": 8.14}, "principal_values_in_HSE06_MHz": [28.9, -4.69, -4.56], "axis_of_b_in_HSE06": "0.87 0.39 -0.30", "quadrupole_coupling_eQVzz/h_MHz": {"HSE06": 5.36, "DD-PBE0": 5.34, "r²SCAN": 4.83, "PBEsol": 3.6, "PBEsol on the mesh": 3.73}, "η_in_HSE06": 0.02}, {"nucleus": "²⁷Al", "count": 1, "place_Å": "2.32 1.33 0.07", "from_the_nearest_atom_with_the_most_spin_Å": 3.71, "neighbours": "4 N at 1.85 to 1.90 Å", "spin_on_each_atom": {"HSE06": -0.001, "DD-PBE0": -0.001, "r²SCAN": -0.002, "PBEsol": 0.002, "PBEsol on the mesh": 0.002}, "spin_in_its_sphere_in_HSE06": {"s": -0.003, "p": -0.004, "d": 0.005}, "isotropic_a_MHz": {"HSE06": -9.47, "DD-PBE0": -9.43, "r²SCAN": -9.04, "PBEsol": -7.42, "PBEsol on the mesh": -6.8}, "axial_b_MHz": {"HSE06": 0.6, "DD-PBE0": 0.6, "r²SCAN": 0.5, "PBEsol": 0.47, "PBEsol on the mesh": 0.43}, "principal_values_in_HSE06_MHz": [-10.1, -10.0, -8.28], "axis_of_b_in_HSE06": "0.83 -0.46 0.31", "quadrupole_coupling_eQVzz/h_MHz": {"HSE06": -6.43, "DD-PBE0": -6.43, "r²SCAN": -6.06, "PBEsol": -5.77, "PBEsol on the mesh": -5.72}, "η_in_HSE06": 0.86}, {"nucleus": "²⁷Al", "count": 1, "place_Å": "-2.40 -1.32 0.05", "from_the_nearest_atom_with_the_most_spin_Å": 1.9, "neighbours": "4 N at 1.87 to 1.90 Å", "spin_on_each_atom": {"HSE06": 0.001, "DD-PBE0": 0.001, "r²SCAN": -0.001, "PBEsol": 0.003, "PBEsol on the mesh": 0.003}, "spin_in_its_sphere_in_HSE06": {"s": -0.003, "p": -0.005, "d": 0.004}, "isotropic_a_MHz": {"HSE06": -9.48, "DD-PBE0": -9.42, "r²SCAN": -9.71, "PBEsol": -8.06, "PBEsol on the mesh": -7.75}, "axial_b_MHz": {"HSE06": 0.33, "DD-PBE0": 0.34, "r²SCAN": 0.29, "PBEsol": 0.42, "PBEsol on the mesh": 0.41}, "principal_values_in_HSE06_MHz": [-9.9, -9.74, -8.81], "axis_of_b_in_HSE06": "0.93 0.21 -0.29", "quadrupole_coupling_eQVzz/h_MHz": {"HSE06": -2.71, "DD-PBE0": -2.71, "r²SCAN": -2.56, "PBEsol": -2.6, "PBEsol on the mesh": -2.55}, "η_in_HSE06": 0.67}, {"nucleus": "²⁷Al", "count": 1, "place_Å": "-0.80 -0.46 2.50", "from_the_nearest_atom_with_the_most_spin_Å": 3.1, "neighbours": "4 N at 1.85 to 1.91 Å", "spin_on_each_atom": {"HSE06": -0.001, "DD-PBE0": -0.001, "r²SCAN": -0.002, "PBEsol": 0.002, "PBEsol on the mesh": 0.002}, "spin_in_its_sphere_in_HSE06": {"s": -0.003, "p": -0.004, "d": 0.004}, "isotropic_a_MHz": {"HSE06": -8.68, "DD-PBE0": -8.62, "r²SCAN": -8.18, "PBEsol": -6.37, "PBEsol on the mesh": -6.51}, "axial_b_MHz": {"HSE06": 0.45, "DD-PBE0": 0.45, "r²SCAN": 0.36, "PBEsol": 0.34, "PBEsol on the mesh": 0.36}, "principal_values_in_HSE06_MHz": [-9.26, -9.01, -7.78], "axis_of_b_in_HSE06": "0.02 0.97 -0.24", "quadrupole_coupling_eQVzz/h_MHz": {"HSE06": 6.61, "DD-PBE0": 6.61, "r²SCAN": 6.23, "PBEsol": 6.03, "PBEsol on the mesh": 6.09}, "η_in_HSE06": 0.99}, {"nucleus": "²⁷Al", "count": 1, "place_Å": "0.78 2.34 2.54", "from_the_nearest_atom_with_the_most_spin_Å": 4.6, "neighbours": "4 N at 1.87 to 1.90 Å", "spin_on_each_atom": {"HSE06": -0.001, "DD-PBE0": -0.001, "r²SCAN": -0.003, "PBEsol": 0.001, "PBEsol on the mesh": 0.001}, "spin_in_its_sphere_in_HSE06": {"s": -0.003, "p": -0.005, "d": 0.004}, "isotropic_a_MHz": {"HSE06": -8.72, "DD-PBE0": -8.63, "r²SCAN": -8.18, "PBEsol": -6.07, "PBEsol on the mesh": -6.04}, "axial_b_MHz": {"HSE06": 0.4, "DD-PBE0": 0.4, "r²SCAN": 0.32, "PBEsol": 0.35, "PBEsol on the mesh": 0.37}, "principal_values_in_HSE06_MHz": [-9.21, -9.02, -7.92], "axis_of_b_in_HSE06": "0.81 0.54 0.24", "quadrupole_coupling_eQVzz/h_MHz": {"HSE06": 4.26, "DD-PBE0": 4.25, "r²SCAN": 3.91, "PBEsol": 3.75, "PBEsol on the mesh": 3.72}, "η_in_HSE06": 0.36}], "agreement_between_methods": {"about": "Each is against HSE06. The overlap is 1 − Σ|s − s′|/Σ(|s| + |s′|) over all atoms, and is 1 where their spins are the same. The counts and the mean are over the shells above that have a principal value of 5 MHz or more in HSE06, and the mean is of the changes' sizes, in the principal value whose axis lies nearest to that of HSE06's largest. DD-PBE0 has nearly HSE06's share of exact exchange in this host, so their agreement is little test.", "DD-PBE0": {"overlap_of_the_atoms'_spins": 1.0, "shells_with_the_same_sign_of_a": "7 of 7", "same_strongest_shell": true, "mean_change_in_the_largest_principal_value_percent": 1}, "r²SCAN": {"overlap_of_the_atoms'_spins": 0.95, "shells_with_the_same_sign_of_a": "6 of 6", "same_strongest_shell": true, "mean_change_in_the_largest_principal_value_percent": 10}, "PBEsol": {"overlap_of_the_atoms'_spins": 0.84, "shells_with_the_same_sign_of_a": "7 of 7", "same_strongest_shell": true, "mean_change_in_the_largest_principal_value_percent": 32}}, "host_crystal": {"space_group": "P6_3mc", "primitive_cell_Å": ["3.1071 0.0000 0.0000", "-1.5536 2.6908 0.0000", "0.0000 0.0000 4.9789"], "supercell_matrix": [[-4, 0, 0], [1, -2, 2], [2, 5, 0]], "nearest_image_Å": 12.4}, "run_times": ["a rough start in PBEsol or PBEsol+U, an HSE06 relaxation, and the couplings in HSE06 and then in the three other methods, and in PBEsol on a mesh, in VASP (160 atoms): 7,357 s on 16 vCPUs (Intel Xeon).", "a rough start in PBEsol or PBEsol+U and an HSE06 relaxation of the other state, in VASP (160 atoms): 3,713 s on 16 vCPUs (Intel Xeon)."]}